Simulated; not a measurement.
{"formula": "Nb2W3Mo2", "space_group": "R-3m", "property": "surface energy and work function", "of": {"face": "(1 0 -1 7)", "termination": "Nb2W3Mo2, with Nb2W3Mo2 at 2.26 Å beneath it as cut"}, "method": {"name": "r²SCAN on a slab", "program": "dft", "known_error": "In our r²SCAN tests, work functions were 0.2 eV too low on average and up to 0.7 (37 faces of 16 crystals), and five elements' mean surface energies within 21% of measurement; compounds' are untested."}, "notes": ["The surface stress is rough: in our test on one face of a metal, it went from 0.8 to 1.9 N/m with the mesh and the thickness.", "The cut breaks 19.8 Nb–W (2.79 to 3.20 Å), 15.8 W–Mo (2.74 to 3.20 Å), 7.9 Nb–Mo (2.74 to 2.75 Å), 5.9 W–W (2.75 to 2.79 Å), 4.0 Mo–Mo (3.21 Å) and 2.0 Nb–Nb (2.84 Å) bonds per nm², for the two new faces together.", "The slab is bare and stoichiometric. A learned potential (PET-OMat) chose its cut and starting positions, from which r²SCAN relaxed it. A reconstruction may have been missed, and no other thickness was tried.", "The values leave out spin–orbit coupling."], "structure": {"cell": {"a": 4.517, "c": 19.381}, "sites": [["Nb", "6c", 0, 0, 0.4268], ["W", "3a", 0, 0, 0], ["W", "6c", 0, 0, 0.1441], ["Mo", "6c", 0, 0, 0.2853]], "relaxed_in": "r²SCAN", "starting_structure": "a calculated one from the Alexandria database", "slab": {"atoms": 35, "thickness_A": 11.3, "surface_cell": {"a": 4.52, "b": 11.41, "gamma": 101.4}}}, "values": {"surface_energy_J_per_m2": 3.09, "work_function_eV": 4.59, "tensile_surface_stress_averaged_over_directions_N_per_m": 4.0, "outer_atoms_move_out_from_slab_middle_A": {"Nb": 0.04, "W": -0.12, "Mo": -0.07}}, "ground_state": {"method": "r²SCAN", "program": "dft", "energy_above_hull_meV_per_atom": 1, "magnetic_order": "none"}, "run_times": {"this_property": ["The learned potential PET-OMat, first guess at the structure, which DFT may not use (7 atoms): 11 s on 4 vCPUs (Intel Xeon).", "The learned potential PET-OMat, screening and relaxations of candidate slabs, 3 runs (at most 112 atoms): from 20 s (1 face) to 99 s (16 faces) on 16 vCPUs (Intel Xeon), summing to 2.4 min.", "r²SCAN relaxation in a fixed cell, 2 runs (cell with vacuum): 52 s (28 atoms, 64 k-points, 6 steps) and 67 s (35 atoms, 32 k-points, 5 steps) on 16 vCPUs (AMD EPYC).", "r²SCAN single point, 2 runs (cell with vacuum): 4 s (28 atoms, 144 k-points) and 4 s (35 atoms, 60 k-points) on one H100 GPU.", "r²SCAN single point (7 atoms, 1,740 k-points): 43 s on 16 vCPUs (AMD EPYC).", "r²SCAN single point (7 atoms, 2,448 k-points): 65 s on 4 vCPUs (AMD EPYC).", "r²SCAN relaxation in a fixed cell (14 atoms, 64 k-points, cell with vacuum, 6 steps): 39 s on 4 vCPUs (Intel Xeon 6975P-C).", "r²SCAN relaxation in a fixed cell (14 atoms, 64 k-points, cell with vacuum, 5 steps): 10 s on 16 vCPUs (AMD EPYC).", "r²SCAN single point, 3 runs: from 18 s (14 atoms, 144 k-points, cell with vacuum) to 62 s (7 atoms, 1,584 k-points) on 4 vCPUs, summing to 2.1 min.", "Together these used 1.7 vCPU-hours and 8 s of an H100.", "These runs were for 4 cuts of its faces together."]}}